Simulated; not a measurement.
{"formula": "V2PdC", "space_group": "P6_3/mmc", "property": "plasma frequency and Fermi velocity", "method": {"name": "r²SCAN", "program": "The DFT code and BoltzTraP2 26.3.1", "known_error": "In our tests on 28 metals, its plasma frequencies missed the measured ones by 13% in the median and were mostly too high, most of all in the magnets Fe and FeSn, at 1.7 and 2.6 times the measured."}, "notes": ["BoltzTraP2 interpolated the bands from 2904 irreducible k-points. The sums over the Fermi surface are at 300 K, without spin–orbit coupling. The plasma frequency is Drude's, unscreened. All electrons are taken to have one mean free path λ, which isn't calculated. Correlations that make electrons heavier are left out."], "structure": {"cell": {"a": 2.884, "c": 13.016}, "sites": [["V", "4f", "1/3", "2/3", 0.585], ["Pd", "2c", "1/3", "2/3", 0.25], ["C", "2a", 0, 0, 0]], "relaxed_in": "r²SCAN", "starting_structure": "a calculated one, made by putting other elements into a structure from the Materials Project or the Crystallography Open Database and relaxing it with the learned potential PET-OMat"}, "values": {"plasma_frequency_eV": 4.39, "rms_fermi_velocity_1e5_m_per_s": 3.41, "resistivity_times_mean_free_path_1e-16_ohm_m2": 9.26, "lowest_plasma_frequency_eV": 3.53, "highest_plasma_frequency_eV": 4.76, "resistivity_times_mean_free_path_along_best_axis_1e-16_ohm_m2": 7.88, "resistivity_times_mean_free_path_along_worst_axis_1e-16_ohm_m2": 14.3}, "ground_state": {"method": "r²SCAN", "program": "dft", "energy_above_hull_meV_per_atom": 23, "magnetic_order": "none"}, "notes_on_the_results": {"notes": ["The plasma frequency is 4.76 eV in the ab plane and 3.53 along c, with a root mean square of 4.39. On their own k-mesh, these sums have 0.74 states per eV and atom at the Fermi level.", "The resistivity times λ is 7.88 × 10⁻¹⁶ Ω m² in the ab plane and 14.3 along c, with a harmonic mean of 9.26."]}, "run_times": {"this_property": ["r²SCAN single point with band energies, 2 runs (8 atoms, 588 k-points): 11 s (bands at 90 k-points) and 11 s (bands at 168 k-points) on 4 vCPUs (AMD EPYC).", "r²SCAN single point with band energies, 8 runs (8 atoms, 588 k-points): from 8 s (bands at 320 k-points) to 16 s (bands at 1,452 k-points) on 16 vCPUs (AMD EPYC), summing to 93 s.", "BoltzTraP2, band interpolation and Boltzmann transport, 5 runs (8 atoms, 8 bands): from 6 s (90 irreducible k-points) to 2.0 min (2,904 irreducible k-points) on 4 vCPUs (AMD EPYC), summing to 2.6 min.", "Together these used 37 vCPU-minutes."]}}